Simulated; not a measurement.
{"formula": "CsO3", "space_group": "P2_1/c", "property": "electric field gradients and quadrupole couplings", "method": {"name": "r²SCAN", "program": "dft", "known_error": "In our tests on 74 crystals, none a known magnet or with a U, 83 quadrupole couplings lay typically 10% from the measured ones, but small ones can be far off, and in four salts with nearly degenerate d orbitals Fe's Mössbauer splittings were mostly 1.6 to 3 times too large."}, "notes": ["The gradients are for atoms at rest. Vzz is the tensor's principal value of largest size. A coupling is the size of eQVzz/h, for the isotope's tabulated quadrupole moment Q (Stone, IAEA, INDC(NDS)-0833, 2021). A site's number counts its element's sites in the structure's order.", "The gradients are those of the magnetic state, whose order, uneven filling of the orbitals or slight distortion can give a site a gradient or an asymmetry that the structure's symmetry forbids. Where it makes a site's atoms differ, the largest is given. An NQR line leaves out the hyperfine field of that order, which would split it.", "The remaining notes are on the crystal's structure and ground state.", "r²SCAN can choose the wrong magnetic order, or give one to a crystal that really has none."], "caution": "The crystal's structure or ground state is in some doubt; see the notes after the results.", "structure": {"cell": {"a": 6.687, "b": 6.301, "c": 9.037, "beta": 120.76}, "sites": [["Cs", "4e", 0.2394, 0.2422, 0.087], ["O", "4e", 0.0884, 0.5711, 0.7892], ["O", "4e", 0.258, 0.7158, 0.8713], ["O", "4e", 0.3198, 0.7458, 0.0372]], "relaxed_in": "r²SCAN", "starting_structure": "a calculated one from the Materials Project"}, "values": {"sites": {"Cs": {"Vzz_1e21_V_per_m2": -2.97, "asymmetry": 0.03, "isotope": "133Cs", "quadrupole_coupling_size_MHz": 0.247, "highest_NQR_line_MHz": 0.053}, "O1": {"Vzz_1e21_V_per_m2": 29.0, "asymmetry": 0.47, "Vzz_axis": "towards a neighbouring O", "isotope": "17O", "quadrupole_coupling_size_MHz": 17.9, "highest_NQR_line_MHz": 5.17}, "O2": {"Vzz_1e21_V_per_m2": 18.8, "asymmetry": 0.67, "Vzz_axis": "at 33° to its shortest bond (to O)", "isotope": "17O", "quadrupole_coupling_size_MHz": 11.6, "highest_NQR_line_MHz": 3.25}, "O3": {"Vzz_1e21_V_per_m2": 29.0, "asymmetry": 0.46, "Vzz_axis": "towards a neighbouring O", "isotope": "17O", "quadrupole_coupling_size_MHz": 17.9, "highest_NQR_line_MHz": 5.18}}}, "ground_state": {"method": "r²SCAN", "program": "dft", "energy_above_hull_meV_per_atom": 52, "magnetic_order": "antiferromagnetic", "kind_of_order_is_decided_in_this_method": false}, "notes_on_the_results": {"notes": ["By Löwdin's projections, O1's p orbital along the axis of Vzz holds 1.01 electrons, and the two across it 1.74 each on average; O2's p orbital along the axis of Vzz holds 1.05 electrons, and the two across it 1.52 each on average; O3's p orbital along the axis of Vzz holds 1.01 electrons, and the two across it 1.75 each on average. These counts move charge from anions to cations, so they compare only between sites with like neighbours, and to about 0.03 electron. In our tests such counts followed large changes of a gradient, but not always those of about 10%.", "The remaining notes are on the crystal's structure and ground state.", "The magnetic order is undecided, since the lowest states are too close to rank with confidence.", "The gap depends on the order: in r²SCAN and on the same k-points, another state, with a net moment of 0.5 μB per formula unit, has a gap that is 0.08 eV narrower.", "Where a spin is spread over several atoms, as here, the gap in r²SCAN was typically about half of HSE06's in our tests."]}, "run_times": {"this_property": ["r²SCAN single point with electric field gradients (16 atoms, 120 k-points, spin-polarised): 28 s on 16 vCPUs (AMD EPYC).", "r²SCAN single point (16 atoms, 120 k-points, spin-polarised): 42 s on 16 vCPUs (AMD EPYC).", "Together these used 19 vCPU-minutes."]}}